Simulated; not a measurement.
{"formula": "Y3TaO7", "space_group": "C222_1", "property": "spin–orbit splittings at the band edges", "method": {"name": "r²SCAN with spin–orbit coupling", "program": "dft", "known_error": "In our tests on 11 semiconductors with no atom heavier than tellurium, r²SCAN's split-off energies were typically 5% under the measured ones (in Carrier and Wei, arXiv:cond-mat/0403409), while its gaps are usually too narrow, and its spin splittings have had only one test against measurement (Sakano et al., arXiv:1205.3005)."}, "notes": ["The bands, and so the gap, were made self-consistent with spin–orbit coupling, with no atom moved.", "Coordinates of k are in the reciprocal axes of the conventional cell.", "The remaining notes are on the crystal's structure and ground state.", "In a wide-gap oxide of Ti, V, Nb, Ta, Mo or W, the gap in r²SCAN is typically 0 to 15% below the measured edge of absorption, by our tests."], "structure": {"cell": {"a": 7.506, "b": 10.491, "c": 7.431}, "sites": [["Y", "4a", -0.0327, 0, 0], ["Y", "8c", 0.2328, 0.2675, 0.2579], ["Ta", "4a", 0.4982, 0, 0], ["O", "4b", 0, 0.1396, 0.25], ["O", "4b", 0, 0.4331, 0.25], ["O", "4b", 0, 0.8711, 0.25], ["O", "8c", 0.1803, 0.3717, 0.5423], ["O", "8c", 0.2046, 0.3772, 0.9755]], "relaxed_in": "r²SCAN", "starting_structure": "a measured one from the Crystallography Open Database"}, "values": {"r²SCAN_gap_without_the_coupling_eV": 4.09, "r²SCAN_gap_with_the_coupling_eV": 4.02, "valence_top_at": "zone-boundary point k = (0, 1, 0)", "conduction_bottom_at": "near k = (0, 0, 0.02)", "valence_spin_splitting_meV": 0, "valence_spin_splitting_coefficient_α_eV_Å": "under 0.05", "conduction_spin_splitting_meV": 8, "conduction_spin_splitting_coefficient_α_eV_Å": 0.21}, "ground_state": {"method": "r²SCAN", "program": "dft", "energy_above_hull_meV_per_atom": 0, "magnetic_order": "none"}, "notes_on_the_results": {"notes": ["Without the coupling, neither edge is a threefold level that lies clear of the other bands, so no split-off energy is given.", "Spins at the valence edge: the band's two branches lie within 1 meV of each other. Near the zone-boundary point k = (0, 1, 0) they have no splitting that is linear in k, or one with a coefficient under 0.05 eV Å.", "Spins at the conduction edge: the band's two branches lie 7.6 meV apart. The edge lies 0.018 Å⁻¹ from Γ, where time reversal makes them meet, and 2.1 meV lower than the band there. Near Γ they part by 2αk, with a linear coefficient α of 0.21 eV Å along [0 0 1], 0.09 along [0 1 0], and next to nothing at right angles to both. The spins keep mostly to one axis, along [0 0 1]. Their component along it makes up 94% of their squared length, with each direction of k weighted by its splitting squared. But the spin–orbit field that splits the branches keeps less to one axis than the spins do, since they follow it more fully along some axes than along others. The field's share, which is the largest α² over the sum of α² along α's three principal axes, is 85%, and counts as the overall share."]}, "run_times": {"this_property": ["r²SCAN+SOC single point with band energies (22 atoms, 36 k-points, with a search for the band edges): 7.7 min on 16 vCPUs (Intel Xeon)."]}}